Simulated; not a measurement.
{"material": "amorphous SiO₂/largely crystalline HfO₂ with an oxide layer of 50% Dy and 50% P", "family": "dipole layers between amorphous silica and largely crystalline hafnia", "design": {"dopant": "Dy", "codopant": "P", "share": 50}, "added_cations_1e14_per_cm2": {"Dy": 3.63, "P": 3.63}, "method": "Learned potentials made this structure. NEP89 quenched the two films, and PET-MAD relaxed them, and then, with every mass set to 25 u, melted the middle of the stack at 5000 K, held it at 3200 K for 4.5 ps, cooled it to 1400 K in 9 ps and then to 100 K, and relaxed it. r²SCAN in our DFT code at 500 eV (PAW, Γ point, dipole correction) then relaxed it for up to 12 steps, towards 0.12 eV/Å. Atoms tagged 0 stayed where the potentials put them, and those tagged 2 moved as one body. The undoped stacks' and crystalline oxides' values were calculated beforehand in our DFT code, with the same PAW files. A threshold shift is the vacuum step of a blank, which is the same stack with a layer of HfO₂, less this stack's. The learned potential is poor for open 4f shells, so it melted Y in place of Dy, and only the DFT relaxation tells the two apart. There Dy is trivalent, with its 4f electrons held in the core, so their levels are left out of the gap. In trials with P alone, no chain of bonds joined the silica to the hafnia in 3 of 16 cells. The shift of such a cell is that of two separate faces with the oxide between them, and not of a bonded gate stack.", "check_against_measurements": "This method missed its check: for six elements, differences between mean shifts were 0.32 V off, where 0.25 was allowed and predicting no change gives 0.44. That supports a large change's direction, and not its size. The other quantities are unchecked. Measured with Dy alone, in other stacks: about −0.25 V from a 1 nm cap, of which an unknown share reached the interface (Van Elshocht et al., Journal of Vacuum Science and Technology B 27, 209, 2009). No measured shift was compared for P.", "limits": "There is no silicon channel, gate metal or fixed charge, and the layer was put at the interface by hand. The potentials have no explicit long-range electrostatics. PET-MAD's energies favour large dipoles more than r²SCAN's do, so it probably exaggerates differences between layers. The slab's free faces can set its gap. The melt's height is fixed by an assumed volume for each oxide, which the added thickness mostly repeats.", "note": "This is one small glass. Its step scatters from glass to glass by 0.6 to 1.2 V, depending on the layer, so only the mean of many is a prediction. A state's shares are as our DFT code divides it among the atoms, and another division would give other shares.", "caution": "Some of these results are doubtful; see the notes after them.", "zero_of_the_shifts": "The blank only adds HfO₂ to HfO₂, which should shift nothing, yet its vacuum step lies 0.26 ± 0.05 V from that of the stack with no layer, for an unknown cause. So the zero of these shifts is unsure by about that much, and those from the blank were mostly more negative than the measured ones. This layer's mean shift is negative from the blank and positive from the stack with no layer, so the calculation doesn't show which way it moves a threshold.", "threshold_shift_of_all_cells_V": {"mean": -0.204, "standard_error": 0.08, "cells": 128, "mean_from_the_stack_with_no_layer": 0.061}, "r2SCAN": {"vacuum_step_hafnia_less_silica_eV": -1.824, "slab_gap_eV": 3.719, "highest_filled_state_shares": {"O": 0.95, "Si": 0.03, "Hf": 0.01, "P": 0.0, "Dy": 0.01}, "lowest_empty_state_shares": {"O": 0.41, "Si": 0.0, "Hf": 0.59, "P": 0.0, "Dy": 0.0}, "threshold_shift_V": 0.653, "largest_force_left_eV_per_angstrom": 0.102, "dopants": {"Dy": {"effective_coordination_number": 4.54, "oxygen_bond_angstrom": 2.227, "share_of_its_oxygens_on_Si": 0.41, "share_of_its_oxygens_on_Hf": 0.35}, "P": {"effective_coordination_number": 3.94, "oxygen_bond_angstrom": 1.539, "share_of_its_oxygens_on_Si": 0.25, "share_of_its_oxygens_on_Hf": 0.44}}, "Si_O_Si_bridges": 42, "oxygens_on_one_Si": 12, "O_O_bonds": 0}, "structure_from_the_learned_potentials": {"cell_angstrom": [10.5, 10.5, 30.0], "elements": "O O O O O Si Si O O O O O O O Si O O Si O O O Si Si Si Si O O Si O O O Si O Si O O O O O O O Si O O O Si O Si O O Si Si O O Si O Si O O Si Si O O O Si O Si O O Si O Si Hf Hf Hf Hf Hf O O O O Hf O O Hf O Hf Hf Hf O O O O Hf O Hf O O O O O O O O O O O O O O O Hf Hf O Hf O Hf O O O Hf O Hf O O O O Hf O Hf O Hf Hf Hf O O O O O O O O O Hf P O Dy O O P O O O Dy Dy P Dy O O P O O O O O O O O", "tags": "111011110011111000011110100010110000011011011000010000010010110001100001212121212122212122111222111222212211211212212212111122111111212212212211111111111111111111111111", "positions_angstrom": [[3.492, 1.306, 19.296], [2.1, 7.64, 10.522], [2.164, 4.956, 10.194], [6.349, 4.383, 5.874], [6.979, 9.049, 9.306], [3.65, 7.27, 13.024], [1.752, 6.191, 11.176], [4.731, 7.46, 11.799], [3.03, 7.819, 6.227], [0.044, 4.913, 8.605], [10.305, 0.379, 9.922], [8.421, 4.907, 11.26], [10.226, 9.661, 12.734], [5.988, 5.242, 11.708], [6.681, 8.415, 16.978], [4.617, 9.996, 6.395], [5.6, 1.878, 5.881], [1.66, 4.864, 8.661], [2.139, 3.711, 7.629], [2.566, 6.14, 12.552], [7.283, 7.784, 11.602], [6.998, 3.969, 11.497], [2.46, 8.893, 9.541], [7.954, 4.515, 6.139], [6.043, 6.756, 11.162], [3.749, 8.804, 8.576], [10.024, 2.492, 7.56], [2.183, 3.877, 6.008], [6.468, 3.09, 10.183], [4.959, 3.397, 7.954], [6.19, 9.755, 20.456], [10.458, 1.842, 10.543], [3.728, 3.622, 5.578], [8.817, 10.15, 6.275], [9.662, 0.844, 5.543], [1.021, 2.878, 5.413], [1.15, 9.013, 8.573], [7.22, 3.163, 12.846], [6.226, 6.629, 9.536], [2.187, 6.271, 8.066], [0.148, 5.99, 11.473], [2.8, 1.282, 10.924], [5.723, 0.973, 8.353], [9.384, 8.522, 10.045], [2.645, 10.257, 10.347], [6.803, 7.678, 8.426], [1.872, 5.429, 5.6], [10.202, 9.527, 9.057], [5.679, 7.827, 7.257], [9.942, 4.174, 13.152], [5.149, 3.364, 6.326], [10.038, 2.383, 5.932], [9.385, 9.998, 7.776], [8.171, 4.303, 7.754], [5.798, 0.552, 6.771], [4.092, 1.989, 10.188], [9.48, 3.697, 8.502], [8.848, 3.365, 5.393], [9.903, 1.698, 12.073], [4.233, 8.568, 7.062], [7.913, 8.944, 10.627], [9.436, 2.933, 9.916], [7.244, 10.468, 6.392], [8.555, 5.945, 5.622], [9.135, 7.288, 6.342], [1.515, 2.213, 10.413], [5.33, 2.362, 9.201], [8.223, 7.359, 7.7], [0.26, 7.228, 6.519], [1.817, 6.752, 6.555], [8.934, 8.699, 5.54], [9.136, 0.352, 12.544], [0.939, 1.331, 24.171], [4.964, 5.038, 20.462], [3.533, 3.081, 23.086], [2.514, 10.034, 18.945], [8.781, 6.581, 23.063], [6.176, 4.414, 19.141], [2.417, 4.83, 22.791], [1.334, 4.495, 17.804], [7.662, 4.832, 22.778], [2.56, 3.142, 19.064], [4.904, 3.085, 24.56], [7.346, 10.075, 24.596], [6.198, 1.329, 24.182], [9.343, 10.425, 16.916], [3.534, 6.583, 23.084], [10.014, 4.871, 20.446], [8.779, 10.081, 23.062], [2.09, 3.079, 24.607], [9.456, 4.78, 18.504], [6.526, 7.913, 18.507], [6.193, 6.827, 20.755], [6.198, 4.831, 24.18], [10.148, 3.081, 24.538], [0.943, 4.828, 24.173], [8.529, 0.632, 14.003], [7.356, 2.5, 16.336], [3.239, 6.663, 16.517], [4.943, 1.337, 22.601], [4.944, 8.331, 22.599], [7.347, 6.581, 24.594], [2.089, 6.581, 24.6], [3.68, 9.983, 20.884], [7.663, 8.33, 22.776], [10.19, 1.334, 22.581], [9.008, 3.174, 21.012], [0.958, 10.266, 20.269], [10.191, 8.335, 22.583], [3.464, 5.006, 18.954], [8.924, 1.378, 19.06], [6.2, 8.328, 24.178], [7.594, 8.229, 20.234], [7.346, 3.082, 24.596], [0.942, 8.332, 24.171], [3.642, 6.6, 21.024], [3.532, 10.084, 23.083], [4.902, 10.084, 24.555], [0.198, 8.672, 15.181], [2.088, 10.082, 24.604], [7.745, 0.96, 17.53], [1.109, 8.544, 18.362], [5.127, 1.105, 20.406], [8.988, 6.676, 20.956], [10.149, 6.582, 24.537], [4.903, 6.583, 24.56], [4.011, 3.156, 20.827], [4.704, 8.217, 20.457], [0.248, 6.428, 17.093], [2.141, 6.56, 18.266], [5.468, 7.748, 16.079], [0.048, 8.374, 20.362], [8.78, 3.082, 23.063], [10.172, 1.482, 20.432], [2.415, 1.333, 22.788], [10.191, 4.829, 22.585], [9.883, 4.17, 16.084], [2.418, 8.335, 22.79], [4.941, 4.836, 22.6], [8.967, 9.764, 20.978], [10.147, 10.087, 24.537], [7.662, 1.33, 22.785], [3.481, 8.212, 18.861], [9.985, 8.619, 17.016], [4.584, 6.498, 15.806], [2.947, 0.016, 16.974], [5.633, 3.433, 17.38], [6.522, 10.002, 16.934], [8.965, 6.45, 13.235], [2.328, 1.427, 16.737], [0.922, 6.44, 19.994], [7.978, 10.292, 11.517], [5.294, 5.233, 16.197], [8.926, 8.406, 14.078], [1.679, 10.219, 13.824], [9.499, 5.345, 12.332], [8.628, 2.843, 14.431], [1.374, 1.593, 17.99], [6.145, 1.637, 18.816], [10.396, 4.9, 17.273], [3.366, 2.594, 17.013], [1.67, 1.44, 15.387], [9.151, 8.247, 18.941], [8.101, 7.993, 16.226], [3.011, 8.625, 13.503], [2.692, 1.114, 12.499], [4.413, 6.494, 14.272], [0.931, 3.174, 20.232]]}, "structure_after_r2SCAN": {"cell_angstrom": [10.5, 10.5, 30.0], "elements": "O O O O O Si Si O O O O O O O Si O O Si O O O Si Si Si Si O O Si O O O Si O Si O O O O O O O Si O O O Si O Si O O Si Si O O Si O Si O O Si Si O O O Si O Si O O Si O Si Hf Hf Hf Hf Hf O O O O Hf O O Hf O Hf Hf Hf O O O O Hf O Hf O O O O O O O O O O O O O O O Hf Hf O Hf O Hf O O O Hf O Hf O O O O Hf O Hf O Hf Hf Hf O O O O O O O O O Hf P O Dy O O P O O O Dy Dy P Dy O O P O O O O O O O O", "tags": "111011110011111000011110100010110000011011011000010000010010110001100001212121212122212122111222111222212211211212212212111122111111212212212211111111111111111111111111", "positions_angstrom": [[3.928, 0.862, 19.075], [2.149, 7.665, 10.538], [2.181, 4.956, 10.189], [6.349, 4.383, 5.874], [6.965, 9.017, 9.352], [3.828, 7.117, 12.962], [1.8, 6.206, 11.159], [4.794, 7.332, 11.66], [3.03, 7.819, 6.227], [0.044, 4.913, 8.605], [10.312, 0.368, 9.936], [8.506, 4.885, 11.161], [10.421, 9.522, 12.605], [6.085, 5.132, 11.673], [7.034, 8.045, 16.793], [4.617, 9.996, 6.395], [5.6, 1.878, 5.881], [1.66, 4.864, 8.661], [2.139, 3.711, 7.629], [2.615, 6.11, 12.537], [7.37, 7.651, 11.575], [7.12, 3.891, 11.44], [2.464, 8.904, 9.53], [7.954, 4.515, 6.139], [6.135, 6.633, 11.102], [3.749, 8.804, 8.576], [10.024, 2.492, 7.56], [2.183, 3.877, 6.008], [6.545, 3.03, 10.137], [4.959, 3.397, 7.954], [6.639, 9.347, 20.263], [10.494, 1.829, 10.554], [3.728, 3.622, 5.578], [8.817, 10.15, 6.275], [9.662, 0.844, 5.543], [1.021, 2.878, 5.413], [1.15, 9.013, 8.573], [7.444, 3.072, 12.76], [6.294, 6.548, 9.481], [2.187, 6.271, 8.066], [0.18, 6.095, 11.422], [2.85, 1.276, 10.929], [5.723, 0.973, 8.353], [9.407, 8.48, 10.009], [2.653, 10.274, 10.315], [6.803, 7.678, 8.426], [1.872, 5.429, 5.6], [10.202, 9.527, 9.057], [5.679, 7.827, 7.257], [10.181, 4.091, 12.905], [5.149, 3.364, 6.326], [10.038, 2.383, 5.932], [9.385, 9.998, 7.776], [8.171, 4.303, 7.754], [5.798, 0.552, 6.771], [4.128, 2.001, 10.198], [9.48, 3.697, 8.502], [8.848, 3.365, 5.393], [9.951, 1.616, 12.094], [4.233, 8.568, 7.062], [7.949, 8.854, 10.63], [9.474, 2.908, 9.916], [7.244, 10.468, 6.392], [8.555, 5.945, 5.622], [9.135, 7.288, 6.342], [1.548, 2.203, 10.461], [5.351, 2.359, 9.193], [8.223, 7.359, 7.7], [0.26, 7.228, 6.519], [1.817, 6.752, 6.555], [8.934, 8.699, 5.54], [9.303, 0.185, 12.511], [1.404, 0.883, 23.921], [5.438, 4.616, 20.21], [3.998, 2.633, 22.836], [2.927, 9.601, 18.738], [9.247, 6.133, 22.813], [6.63, 4.001, 18.87], [2.882, 4.382, 22.54], [1.784, 4.07, 17.57], [8.127, 4.384, 22.528], [3.027, 2.727, 18.869], [5.369, 2.637, 24.309], [7.811, 9.628, 24.346], [6.663, 0.882, 23.932], [9.752, 9.978, 16.705], [3.999, 6.135, 22.833], [10.47, 4.435, 20.204], [9.245, 9.633, 22.812], [2.556, 2.631, 24.357], [9.909, 4.343, 18.263], [6.839, 7.585, 18.333], [6.652, 6.379, 20.52], [6.664, 4.383, 23.929], [10.614, 2.633, 24.288], [1.408, 4.381, 23.923], [8.772, 0.411, 14.007], [7.791, 2.199, 16.141], [3.631, 6.245, 16.305], [5.409, 0.889, 22.35], [5.409, 7.883, 22.349], [7.812, 6.133, 24.344], [2.554, 6.134, 24.35], [4.122, 9.527, 20.632], [8.128, 7.882, 22.525], [10.656, 0.886, 22.331], [9.468, 2.732, 20.761], [1.388, 9.821, 20.057], [10.656, 7.887, 22.333], [3.932, 4.575, 18.713], [9.342, 0.928, 18.834], [6.665, 7.881, 23.928], [8.035, 7.807, 20.023], [7.812, 2.634, 24.346], [1.408, 7.884, 23.92], [4.105, 6.17, 20.764], [3.997, 9.636, 22.832], [5.368, 9.636, 24.304], [0.472, 8.27, 14.924], [2.553, 9.634, 24.353], [8.179, 0.595, 17.262], [1.519, 8.112, 18.144], [5.584, 0.665, 20.15], [9.442, 6.235, 20.72], [10.615, 6.134, 24.287], [5.368, 6.135, 24.309], [4.487, 2.721, 20.579], [5.16, 7.783, 20.18], [0.693, 6.012, 16.877], [2.578, 6.138, 18.05], [5.826, 7.392, 15.881], [0.479, 7.922, 20.126], [9.245, 2.634, 22.813], [10.635, 1.065, 20.157], [2.88, 0.886, 22.538], [10.656, 4.382, 22.335], [10.335, 3.785, 15.838], [2.883, 7.887, 22.539], [5.406, 4.388, 22.35], [9.411, 9.303, 20.739], [10.612, 9.639, 24.286], [8.127, 0.883, 22.534], [3.888, 7.781, 18.624], [10.381, 8.168, 16.804], [4.963, 6.136, 15.564], [3.272, -0.382, 16.754], [6.038, 3.062, 17.102], [6.938, 9.634, 16.671], [9.004, 6.257, 13.237], [2.667, 1.038, 16.582], [1.373, 5.998, 19.781], [8.065, 10.157, 11.575], [5.71, 4.874, 15.888], [9.097, 8.249, 13.981], [1.88, 9.978, 13.716], [9.597, 5.288, 12.228], [8.974, 2.668, 14.218], [1.759, 1.189, 17.87], [6.564, 1.225, 18.547], [10.854, 4.484, 17.042], [3.739, 2.17, 16.825], [1.93, 1.11, 15.283], [9.562, 7.78, 18.716], [8.458, 7.575, 16.099], [3.343, 8.484, 13.568], [2.789, 1.024, 12.493], [4.711, 6.223, 14.047], [1.393, 2.779, 20.021]]}, "notes_on_the_results": {"known_limit": "Where our DFT code holds a lanthanide's 4f shell in the core, it uses pslibrary's PAW files with an added f projector. That projector was set by agreement with VASP, so a repeat in VASP isn't wholly independent. "}, "run_times": ["melt and quench of 2 cells with the learned potential PET-MAD, 64 runs (168 atoms): 2,572 to 6,268 s each on 4 vCPUs (AMD EPYC, Intel Xeon).", "r²SCAN relaxation in our DFT code, 128 runs (168 atoms): 143 to 1,090 s each on 16 vCPUs (AMD EPYC, Intel Xeon).", "HSE06 single point in our DFT code, 4 runs (168 atoms): 658 to 1,428 s each on 16 vCPUs (AMD EPYC, Intel Xeon)."]}